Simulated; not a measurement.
{"material": "amorphous Ta₅₁Ga₄₉ oxide", "family": "optical oxide films and glasses", "design": {"base": "Ta", "second": "Ga", "second_percent": 49, "third": null, "third_percent": 0, "fourth": null, "fourth_percent": 0}, "nominal_atomic_percent": {"Ga": 16.28, "O": 66.78, "Ta": 16.94}, "method": "One cell of this glass, which learned potentials quenched from the melt and DFT then relaxed. One cell's values scatter about the glass's. Springs kept the hot anions from pairing. So fast a quench leaves more disorder than a real glass has, and the composition may really crystallise or unmix. VASP then calculated the cells in r²SCAN+rVV10 at one k-point, without spin. A cell counts as relaxed if no force is over 0.15 eV/Å. A learned potential proposes how the ions follow a strain or a field, and directions in which it slides are pinned. That can leave one cell's modulus a fifth too high. The moduli are Voigt's averages, an upper bound. Neighbours are counted within 1.32 times the cation's usual distance to its three nearest anions, and their means are over the cations. The mean bond length averages each kind of bond's median. The formation energy is from the elements' crystals and molecules, whose runs had their own cutoff and k-meshes, with no correction. The electrons' responses are plain r²SCAN's. The spectrum is of independent electrons on a finer mesh, with the empty bands raised by HSE06's shift. Tauc's line is fitted where α is 30,000 to 200,000 per cm, and no gap is given where it ends well below the cells' lowest transitions. The index is at 633 nm, from ε∞ in a finite field, with that spectrum's dispersion.", "check_against_measurements": {"summary": "Against measurements on dense films and bulk glasses of oxides and oxynitrides, this method's mean error, and its root-mean-square error in a change, were: density 1% low and 5% (45 cases); Young's modulus 18% low and 21% (29 cases); index 1% high and 3% (34 cases); dielectric constant κ 3% low and 37% (76 cases); Tauc gap 13% low and 23% (31 cases, and 1 with no value). Over amorphous materials of all sorts, they were 1% high and 2% for 50 bond lengths, and 1% high and 13% for 53 coordination numbers. No formation energy or thermal conductivity was compared.", "properties": {"density": {"bar": "met", "least_change_taken_as_resolved": "12%"}, "Young's modulus": {"bar": "missed, with an error in a change of 21% (23% among films), against a bar of 11% and 64% for predicting no change", "least_change_taken_as_resolved": "26%"}, "refractive index": {"bar": "missed, with an error in a change of 4.1% among films, against a bar of 3.5% and 19% for predicting no change", "least_change_taken_as_resolved": "7%"}, "dielectric constant κ": {"bar": "missed, with an error in a change of 37% (45% among films), against a bar of 15% and 90% for predicting no change", "least_change_taken_as_resolved": "57%"}, "Tauc gap": {"bar": "missed, with an error in a change of 23%, against a bar of 9% and 39% for predicting no change", "least_change_taken_as_resolved": "26%"}, "mean bond length": {"bar": "missed, with an error in a change of 2.7% among films, against a bar of 2% and 22% for predicting no change", "least_change_taken_as_resolved": "4%"}, "mean coordination number": {"bar": "missed, with an error in a change of 13% (15% among films), against a bar of 10% and 69% for predicting no change", "least_change_taken_as_resolved": "17%"}}}, "atoms_in_the_cell": {"Ga": 17, "O": 68, "Ta": 17}, "density_g_per_cm3": 6.365, "youngs_modulus_gpa": 79.65, "mean_coordination": 5.0, "mean_bond_length_angstrom": 1.935, "formation_energy_ev_per_atom": -2.582, "static_dielectric_constant": 11.981, "refractive_index": 1.958, "tauc_gap_ev": 4.799, "bulk_modulus_gpa": 65.095, "shear_modulus_gpa": 30.727, "electronic_dielectric_constant": 3.707, "hse06_gap_between_levels_at_gamma_ev": 4.671, "failures": [], "structure_from_the_learned_potential": {"cubic_cell_side_angstrom": 11.253, "positions_angstrom": {"Ga": [[2.615, 3.649, 2.328], [1.194, 7.939, 9.476], [7.192, 3.198, 3.468], [10.974, 5.952, 7.352], [10.924, 0.338, 2.089], [8.607, 7.428, 5.712], [2.636, 8.73, 5.142], [0.965, 8.758, 1.169], [4.051, 8.576, 2.301], [9.221, 0.246, 8.29], [3.858, 8.09, 10.864], [7.805, 5.369, 7.821], [4.383, 1.852, 5.797], [7.483, 2.439, 6.668], [8.381, 9.886, 0.046], [5.738, 0.791, 3.338], [0.921, 2.5, 4.657]], "O": [[10.91, 3.482, 3.774], [10.452, 7.742, 5.444], [1.196, 10.562, 1.767], [3.138, 9.584, 3.557], [0.244, 7.758, 7.864], [1.366, 6.139, 10.004], [4.516, 10.976, 9.848], [4.526, 5.41, 4.828], [7.448, 8.424, 10.476], [8.349, 10.338, 9.359], [8.346, 2.41, 10.716], [2.232, 3.815, 4.151], [6.899, 1.75, 2.236], [6.838, 10.902, 4.309], [10.497, 4.048, 11.092], [6.728, 7.367, 5.8], [5.157, 4.19, 9.293], [8.26, 5.104, 9.708], [4.496, 0.113, 2.188], [4.952, 1.959, 0.106], [9.189, 6.004, 6.832], [8.718, 8.772, 7.204], [7.024, 4.953, 3.694], [0.922, 5.133, 6.293], [2.386, 6.967, 4.827], [10.141, 5.727, 2.165], [10.551, 1.998, 1.327], [9.24, 0.563, 3.038], [10.891, 4.623, 8.737], [4.756, 9.386, 0.708], [5.482, 2.293, 4.315], [6.981, 6.878, 8.685], [6.433, 4.661, 0.288], [0.246, 8.734, 10.772], [6.399, 4.983, 6.731], [9.714, 10.327, 5.32], [10.883, 10.835, 7.801], [8.424, 3.493, 7.81], [0.779, 1.997, 6.415], [9.609, 11.218, 0.558], [2.94, 8.656, 9.406], [3.502, 8.982, 6.703], [1.157, 9.696, 5.637], [8.228, 0.72, 6.815], [8.658, 3.334, 2.085], [3.526, 5.689, 7.256], [2.986, 4.106, 10.642], [8.471, 9.082, 1.663], [2.573, 1.838, 1.987], [8.311, 7.328, 3.864], [10.992, 8.235, 2.403], [4.453, 0.302, 6.842], [7.039, 0.024, 0.346], [0.729, 0.882, 3.69], [5.736, 2.518, 7.061], [3.452, 3.34, 6.456], [2.693, 7.938, 1.143], [1.298, 2.683, 9.292], [8.133, 2.329, 4.897], [5.285, 7.538, 3.091], [5.146, 6.82, 10.858], [5.75, 9.478, 8.133], [4.201, 4.264, 1.751], [10.163, 1.755, 8.873], [2.212, 0.093, 8.287], [1.179, 4.22, 1.255], [8.11, 6.626, 0.923], [3.156, 0.979, 4.623]], "Ta": [[9.257, 7.514, 2.286], [10.878, 9.206, 6.466], [2.642, 5.274, 5.567], [4.773, 3.817, 0.012], [8.492, 0.332, 4.755], [7.362, 8.764, 8.54], [6.991, 6.342, 10.76], [1.142, 4.367, 10.398], [6.025, 6.374, 4.362], [9.437, 3.55, 9.53], [5.174, 0.042, 0.259], [10.532, 3.95, 2.032], [3.89, 10.269, 7.975], [2.523, 0.313, 3.038], [0.807, 1.296, 8.107], [4.836, 4.308, 7.488], [8.555, 1.558, 1.113]]}}, "structure_relaxed_by_dft": {"cubic_cell_side_angstrom": 11.175, "positions_angstrom": {"Ga": [[2.637, 3.65, 2.295], [1.23, 7.915, 9.385], [7.1, 3.216, 3.412], [10.915, 5.916, 7.331], [10.811, 0.277, 2.012], [8.599, 7.426, 5.696], [2.632, 8.656, 5.098], [0.987, 8.676, 1.129], [4.082, 8.537, 2.304], [9.122, 0.196, 8.236], [3.887, 7.972, 10.81], [7.733, 5.313, 7.751], [4.255, 1.864, 5.751], [7.38, 2.412, 6.625], [8.287, 9.775, 0.041], [5.683, 0.774, 3.309], [1.098, 2.305, 4.646]], "O": [[10.978, 3.286, 3.726], [10.427, 7.704, 5.347], [1.255, 10.497, 1.646], [3.17, 9.588, 3.554], [0.298, 7.714, 7.775], [1.37, 6.151, 9.985], [4.509, 10.908, 9.741], [4.507, 5.423, 4.875], [7.335, 8.318, 10.378], [8.229, 10.226, 9.302], [8.261, 2.412, 10.629], [2.267, 3.842, 4.104], [6.791, 1.772, 2.192], [6.748, 10.789, 4.282], [10.405, 4.062, 11.048], [6.718, 7.45, 5.92], [5.241, 4.267, 9.182], [8.273, 5.11, 9.619], [4.411, 0.148, 2.146], [4.922, 1.999, 0.053], [9.14, 5.985, 6.811], [8.757, 8.726, 7.199], [6.961, 4.967, 3.682], [0.88, 5.114, 6.212], [2.332, 6.927, 4.671], [10.106, 5.666, 2.359], [10.469, 1.973, 1.276], [9.093, 0.554, 2.966], [10.875, 4.578, 8.69], [4.784, 9.312, 0.695], [5.333, 2.278, 4.262], [6.835, 6.771, 8.633], [6.524, 4.571, 0.326], [0.243, 8.714, 10.66], [6.387, 4.969, 6.546], [9.658, 10.266, 5.265], [10.801, 10.718, 7.778], [8.332, 3.461, 7.778], [0.745, 1.968, 6.434], [9.546, 11.103, 0.525], [2.992, 8.594, 9.347], [3.466, 8.808, 6.692], [1.202, 9.701, 5.588], [8.128, 0.689, 6.764], [8.607, 3.299, 2.105], [3.461, 5.706, 7.223], [3.013, 4.117, 10.495], [8.358, 8.991, 1.68], [2.486, 1.841, 1.95], [8.175, 7.287, 3.881], [10.912, 8.232, 2.377], [4.33, 0.245, 6.663], [7.0, 0.046, 0.361], [0.616, 0.695, 3.628], [5.623, 2.516, 7.012], [3.36, 3.366, 6.442], [2.709, 7.865, 1.169], [1.257, 2.613, 9.337], [8.011, 2.304, 4.845], [5.271, 7.534, 3.206], [5.095, 6.609, 10.878], [5.722, 9.448, 8.019], [4.226, 4.272, 1.732], [10.063, 1.707, 8.825], [2.19, 0.023, 8.278], [1.196, 4.223, 1.23], [8.221, 6.552, 0.868], [2.816, 1.176, 4.618]], "Ta": [[9.198, 7.442, 2.32], [10.846, 9.166, 6.401], [2.589, 5.257, 5.489], [4.8, 3.874, 11.159], [8.404, 0.322, 4.707], [7.29, 8.645, 8.417], [7.002, 6.262, 10.688], [1.152, 4.364, 10.345], [6.039, 6.383, 4.472], [9.395, 3.502, 9.48], [5.126, 0.087, 0.236], [10.492, 3.887, 2.062], [3.856, 10.166, 7.899], [2.441, 0.285, 2.97], [0.794, 1.253, 8.112], [4.798, 4.358, 7.391], [8.468, 1.535, 1.104]]}}, "run_times": ["melt and quench on the learned potential PET-MAD-S 1.6 (with VASP's single points, to correct its pressure), 6 runs (102 to 103 atoms): 2,753 to 5,560 s each on 16 vCPUs (AMD EPYC).", "r²SCAN+rVV10 relaxation in VASP, 6 runs (102 to 103 atoms): 874 to 6,448 s each on 16 vCPUs (AMD EPYC).", "r²SCAN response to a field in VASP, 4 runs (102 to 103 atoms): 1,883 to 3,687 s each on 16 vCPUs (AMD EPYC, Intel Xeon).", "r²SCAN+rVV10 force constants in VASP, 4 runs (102 to 103 atoms): 1,232 to 1,575 s each on 16 vCPUs (AMD EPYC, Intel Xeon).", "r²SCAN+rVV10 elastic constants in VASP, 6 runs (102 to 103 atoms): 2,479 to 7,271 s each on 16 vCPUs (AMD EPYC, Intel Xeon).", "HSE06 levels in VASP, 4 runs (102 to 103 atoms): 252 to 592 s each on 16 vCPUs (AMD EPYC, Intel Xeon).", "r²SCAN optical spectrum in VASP, 4 runs (102 to 103 atoms): 1,300 to 2,788 s each on 16 vCPUs (AMD EPYC, Intel Xeon)."]}